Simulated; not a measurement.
{"formula": "TlAg2MoBr8", "space_group": "P-1", "property": "altermagnetism and spin splitting", "method": {"name": "r²SCAN+U+rVV10 (U = 2.7 eV on Mo)", "program": "dft", "known_error": "Its classing of a given order agreed with a second analysis for all 137 antiferromagnets in our tests, so it is as sure as the calculated order and structure."}, "notes": ["The values leave out spin–orbit coupling.", "The remaining notes are on the crystal's structure and ground state.", "r²SCAN+U+rVV10 can choose the wrong magnetic order, or give one to a crystal that really has none."], "caution": "The crystal's structure or ground state is in some doubt; see the notes after the results.", "values": {"is_altermagnet": false, "largest_spin_moment_within_a_sphere_μB": 2.3}, "structure": {"cell": {"a": 6.981, "b": 6.574, "c": 7.999, "alpha": 72.05, "beta": 89.94, "gamma": 79}, "sites": [["Tl", "1a", 0, 0, 0], ["Ag", "2i", 0.498, 0.0065, 0.254], ["Mo", "1b", 0, 0, 0.5], ["Br", "2i", 0.1042, 0.2564, 0.2037], ["Br", "2i", 0.1094, 0.2493, 0.6696], ["Br", "2i", 0.3487, 0.7504, 0.5607], ["Br", "2i", 0.3605, 0.7516, 0.0645]], "relaxed_in": "r²SCAN+U+rVV10 (U = 2.7 eV on Mo)", "starting_structure": "a calculated one from the Alexandria database"}, "ground_state": {"method": "r²SCAN+U+rVV10", "program": "dft", "energy_above_hull_meV_per_atom": 9, "magnetic_order": "antiferromagnetic"}, "notes_on_the_results": {"notes": ["In the calculated order, spins are parallel out to 6.57 Å, and opposed in all of the Mo–Mo pairs at 6.98 Å and in all at 8.00 Å. The real crystal's pattern can be another.", "It isn't an altermagnet, since a translation takes one spin's atoms to the other's, which makes the two spins' bands the same at every k-point. None of the orders that were searched is one.", "The remaining notes are on the crystal's structure and ground state.", "The crystal's relaxation moved far from the starting structure.", "The gap in r²SCAN+U+rVV10 may be too narrow, but a U on Mo or W can also open a gap in a crystal that is really a metal."]}}